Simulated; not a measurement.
{"formula": "AgVO3", "space_group": "Cm", "property": "point defect", "of": {"defect": "F on O's site", "site": ["O", "2a", 0.2894, 0, 0.6247]}, "method": {"name": "HSE06 supercell at one k-point, with the atoms held where r²SCAN left them after a search in PBEsol, and corrected for its size", "program": "VASP 6.6.1, with our DFT code for the band gap and the permittivities, and pydefect 0.10.1 for the correction", "known_error": "Twenty donors' levels were 0.13 eV from measured ones on average, but the eight deeper than 0.1 eV were 0.3 off and the worst 1.2."}, "notes": ["Only the nearest neighbours are listed, so longer bonds may be left out.", "In such a compound of V, HSE06's gap may be too wide as well as too narrow, and the levels' depths err with it.", "The remaining notes are on the crystal's structure and ground state.", "r²SCAN puts Cu's and Ag's filled d levels too high, so such a compound's gap is typically 0.8 to 1.5 eV too narrow, and can close."], "caution": "Some of these results are doubtful; see the notes after them.", "values": {"host_band_gap_eV": 2.85, "stable_charges": [1, 0], "further_charges_may_be_stable": true, "transition_levels": [{"charges": "+1/0", "above_valence_band_eV": 1.13, "below_conduction_band_eV": 1.72}]}, "structure": {"cell": {"a": 18.106, "b": 3.553, "c": 8.012, "beta": 104.64}, "sites": [["Ag", "2a", 0, 0, 0], ["Ag", "2a", 0.0988, 0, 0.7311], ["Ag", "2a", 0.2973, 0, 0.9079], ["Ag", "2a", 0.5508, 0, 0.3697], ["V", "2a", 0.2294, 0, 0.4303], ["V", "2a", 0.4205, 0, 0.6383], ["V", "2a", 0.6772, 0, 0.0944], ["V", "2a", 0.8719, 0, 0.3021], ["O", "2a", 0.1428, 0, 0.4645], ["O", "2a", 0.2005, 0, 0.1529], ["O", "2a", 0.2894, 0, 0.6247], ["O", "2a", 0.3601, 0, 0.3651], ["O", "2a", 0.4279, 0, 0.8517], ["O", "2a", 0.5129, 0, 0.6302], ["O", "2a", 0.5852, 0, 0.104], ["O", "2a", 0.6712, 0, 0.8814], ["O", "2a", 0.7389, 0, 0.3607], ["O", "2a", 0.8126, 0, 0.1024], ["O", "2a", 0.8989, 0, 0.575], ["O", "2a", 0.9587, 0, 0.27]], "relaxed_in": "r²SCAN", "starting_structure": "a calculated one from the Materials Project"}, "ground_state": {"method": "r²SCAN", "program": "our DFT code", "energy_above_hull_meV_per_atom": 0, "magnetic_order": "none"}, "notes_on_the_results": {"notes": ["Charges from +1 to −1 were calculated, in a supercell of 80 atoms whose images lie 10.5 Å apart. There, at one mean-value k-point, away from Γ, VASP relaxed eleven defect structures with PBEsol, and then, with r²SCAN, the best at each charge that the defect held. A relaxation stops, often at its first step in the second functional, once it is predicted to gain under 4 meV more in the first or 8 meV in the second, and that gain is counted. One that runs out of steps may have up to 50 meV left. The size correction (after Kumagai and Oba) uses a static permittivity of 11 to 22 by axis. Of three sites it is on the one that is lowest at a charge of +1, by 0.20 and 0.44 eV in PBEsol. Its other charges were started only there, and on another site its levels may differ. Of the twelve sites that O has, only three were calculated.", "VASP then ran HSE06 on two of the defect's structures and on the perfect cell, with the atoms held. Those are the states that were stable in r²SCAN or might become so, and the hybrid hasn't tested any other charge. The valence-band top is the perfect cell's highest level, moved by r²SCAN's step from its k-point to the true top, and the gap of 2.9 eV is HSE06's by our DFT code.", "As the Fermi level rises through the gap, the defect's charge goes from +1 to 0. (+1/0) lies 1.13 eV above the valence-band top and 1.72 eV below the conduction-band bottom. No negative state was found to be stable in the gap.", "Counting from the valence-band top, the study from r²SCAN's energies, in the same gap, has (+1/0) at 1.60 eV.", "At a charge of +1, it has 1 V at 1.83 Å, where O had 1 V at 1.66 Å. At a charge of 0, with one unpaired electron and 85% of the atoms' spin on one V, it has 1 V at 1.90 Å, where O had 1 V at 1.66 Å.", "At a charge of +1, HSE06 leaves a force of 0.8 eV/Å, net of any in the perfect cell, on an atom, so that state might gain up to some tenths of an eV by relaxing.", "At a charge of −1 the extra electrons spread widely from each of the search's usual starting structures that settled in PBEsol, whose conduction band lies too low. So three distorted starting structures were relaxed again at a k-point where that band lies 0.05 eV higher. None gave a settled structure with those electrons localised in the gap. A DX centre isn't ruled out."]}, "run_times": {"this_property": ["Our DFT code, r²SCAN single point (20 atoms, 60 k-points): 25 s on 4 vCPUs (AMD EPYC).", "Our DFT code, HSE06 single point with band energies (20 atoms, 60 k-points, bands at 4 k-points): 3.6 min on 16 vCPUs (AMD EPYC).", "Our DFT code, r²SCAN single point with band energies (20 atoms, 96 k-points, bands at 4 k-points): 27 s on 4 vCPUs (AMD EPYC).", "Our DFT code, r²SCAN DFPT Γ-point phonons, permittivity and Born charges with their ground state (20 atoms, 80 k-points, further k-points of its own for the field's response): 7 s on one H100 GPU.", "pydefect, finite-size charge corrections, 12 runs: 2 to 4 s each on 4 vCPUs, summing to 32 s.", "Its runs, timed or not, include those on the perfect crystal, and the semilocal search for the defect's structures."]}}